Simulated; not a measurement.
{"formula": "Ag2Co2US6", "space_group": "C2/m", "property": "magnetic ground state among collinear orders", "method": {"name": "r²SCAN", "program": "dft", "known_error": "On compounds of Ce, Yb and the actinides in our tests, it told rightly whether a magnet has a net moment or is an antiferromagnet in 29 of 41, and gave moments to 30 of 43 that have no magnetic order. Its competing phases and elements may have used any of our builds. Put on one zero, their energies agreed within 0.13 meV per atom in nine of ten, but about one magnetic run in fifty ended in another state."}, "notes": ["The moments are spins alone, and a site's is that within a sphere whose radius is about 0.4 of its atom's shortest bond.", "A label such as S1 counts that element's sites, in the structure's order.", "The values with spin–orbit coupling rest on a further run, with no atom moved and the spins started along c. All the others leave it out. A small change in an actinide's spin doesn't show that the coupling matters little.", "The polarisation is averaged over about 0.1 eV.", "A partly filled 5f shell has several states in r²SCAN, and a calculation can end in one that is up to 0.1 eV per atom above the lowest, with another gap and another ranking of the magnetic orders.", "The moments on uranium are the spins alone, without the orbital moment, which opposes the spin and is usually as large or larger. The real moments on uranium, and their order, may be quite different, or they may vanish.", "Without a U, r²SCAN can turn an insulating sulfide or selenide with moments into a metal, as r²SCAN did GaV₄S₈ in our tests, though most such metals had no gap in HSE06 either.", "r²SCAN can give a metal moments that are too large, or that the real one lacks, and can choose the wrong order."], "caution": "Some of these results are doubtful; see the notes after them.", "structure": {"cell": {"a": 5.98, "b": 10.433, "c": 6.586, "beta": 103.18}, "sites": [["Ag", "4g", 0, 0.1394, 0], ["Co", "4h", 0, 0.3345, 0.5], ["U", "2c", 0, 0, 0.5], ["S", "4i", 0.3269, 0, 0.289], ["S", "8j", 0.2358, 0.1902, 0.7111]], "relaxed_in": "r²SCAN", "starting_structure": "a calculated one from the Alexandria database"}, "values": {"magnetic_order": "ferromagnetic", "kind_of_order_is_decided_in_this_method": false, "net_moment_μB_per_formula_unit": 2.0, "magnetisation_T": 0.12, "site_moments_μB": {"Co": 0.47, "U": 1.46, "S1": -0.09, "S2": -0.08}, "spin_polarisation_at_fermi_level_percent": 100, "whole_band_gap_of_the_insulating_spin_eV": 1.0, "with_spin_orbit": {"sizes_of_spin_moments_μB": {"Co": 0.48, "U": 1.32}, "net_spin_moment_μB_per_formula_unit": 1.93}, "without_it_on_the_same_k_points": {"sizes_of_spin_moments_μB": {"Co": 0.47, "U": 1.46}, "net_spin_moment_μB_per_formula_unit": 2.0}, "list_of_orders_from_another_structure_or_filling": [{"order": "parallel spins with another filling of the orbitals", "energy_meV_per_magnetic_atom": -42}, {"order": "spins opposed in half of the Co–Co pairs at 3.44 Å, all of the Co–U pairs at 3.44 Å and all of the Co–Co pairs at 6.64 Å", "energy_meV_per_magnetic_atom": -19.1}, {"order": "spins opposed in all of the Co–Co pairs at 3.44 Å, none of the Co–U pairs at 3.44 Å and none of the Co–Co pairs at 6.64 Å", "energy_meV_per_magnetic_atom": -18.0}, {"order": "parallel spins", "energy_meV_per_magnetic_atom": 0}]}, "ground_state": {"method": "r²SCAN", "program": "dft", "energy_above_hull_meV_per_atom": 65}, "notes_on_the_results": {"notes": ["By their coarse meshes of k-points, the list's energies can be several meV off.", "The runs in the list of orders had another structure, spin state or filling of the orbitals than the ground state, so their energies don't measure the coupling of its spins.", "The magnetic order is undecided, since an order that lay near or below parallel spins in rougher runs has no final run on this structure. The values are for the lowest that has one.", "This is the lowest state found from 20 collinear starts. The list's distances and energies, per Co or U atom, are from rougher runs with fewer k-points, on the structure to which parallel spins first relaxed. With the two compared states relaxed and with the full k-points, the best other state (spins opposed in none of the Co–Co pairs at 3.44 Å, half of Co–U at 3.44 Å and none of Co–Co at 6.64 Å) lies 14.7 meV per Co or U atom higher. The list leaves out further states, from −16.2 up.", "Parallel spins gain 48 meV per Co or U atom in another structure, to which an opposed order led. Much of that gain may come from another filling of the f orbitals, and not from the atoms' moves.", "Another order, which lay 19.1 meV per Co or U atom below parallel spins in the rougher runs, has no final run on this state's structure. So their lead may be smaller.", "It is a half-metal, with its gap in the minority spin. r²SCAN puts the filled 5f levels of uranium too high and the empty ones too low, which can close a gap, and then makes its magnetic order and spin polarisation unreliable."]}}